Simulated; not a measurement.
{"formula": "PbPdP2O7", "space_group": "Pnma", "property": "relaxed structure and formation energy", "method": {"name": "r²SCAN", "program": "dft", "known_error": "On oxides and halides in our tests, it missed measured formation enthalpies by 0.07 eV per atom and volumes by 1% on average. Its competing phases and elements may have used any of our builds. Put on one zero, their energies agreed within 0.13 meV per atom in nine of ten, but about one magnetic run in fifty ended in another state."}, "notes": ["A learned potential took the relaxation's first steps, and DFT finished it. No distortion of lower symmetry was looked for, except any that an order of spins or orbitals brings, so the crystal may be unstable against one.", "The values with spin–orbit coupling rest on a further run, with no atom moved. All the others leave it out. In our tests on four compounds of Pb, formation energies lay 0.12 eV per atom below measured enthalpies on average without the coupling, and 0.03 below with it.", "The hull is built from a list of measured and predicted phases of these elements, in the same method. Most of those were relaxed by a learned potential and then loosely by DFT, which in a few left the potential's cell as it was.", "In our tests the cohesive energies of 22 transition metals missed by 0.4 eV per atom on average, and a compound carries its elements' errors in proportion.", "Without spin–orbit coupling, which lowers free atoms of Tl, Pb, Bi and Po, the cohesive energy is too high.", "A label such as P1 counts that element's sites, in the structure's order.", "Our list of phases has no other structure of this formula, so none was compared."], "caution": "Some of these results are doubtful; see the notes after them.", "values": {"formation_energy_eV_per_atom": -1.913, "energy_above_hull_meV_per_atom": 0, "cohesive_energy_eV_per_atom": 4.97, "band_gap_eV": 0.94, "gap_is_direct": false, "least_direct_gap_eV": 0.96, "density_g_per_cm3": 5.41, "volume_Å3_per_atom": 13.61, "magnetic_order": "none", "formation_energy_with_spin_orbit_eV_per_atom": -1.879, "band_gap_with_spin_orbit_eV": 0.92, "least_direct_gap_with_spin_orbit_eV": 0.95, "dimensions_of_bonding": 3, "is_polar": false, "nearest_neighbours_Å": {"P–O": 1.48, "Pd–O": 2.02, "Pb–O": 2.49}, "neighbours": {"Pb": "6 O at 2.49 to 2.65 Å [PbO₆ octahedron, angles 79 to 106°]", "Pd": "4 O (2 at 2.02 and 2 at 2.04 Å) and 2 Pd at 2.99 Å [PdO₄ square]", "P1 and P2": "4 O at 1.48 to 1.62 Å", "O1": "2 P at 1.61 and 1.62 Å (125° apart)", "O2 and O3": "1 P at 1.48 to 1.49 Å and 1 Pb at 2.49 to 2.50 Å (P–O–Pb 138 to 170°)", "O4 and O5": "1 P at 1.54 to 1.55 Å, 1 Pd at 2.02 to 2.04 Å (P–O–Pd 117 to 118°) and 1 Pb at 2.60 to 2.65 Å"}, "lowest_mixture_of_other_formulas": [{"formula": "PbP2O6", "space_group": "P2_1/c", "share_of_atoms": 0.818, "formation_energy_eV_per_atom": -2.188, "structure_is_from": "the Materials Project"}, {"formula": "PdO", "space_group": "P4_2/mmc", "share_of_atoms": 0.182, "formation_energy_eV_per_atom": -0.586, "structure_is_from": "the Materials Project"}], "energy_above_that_mixture_meV_per_atom": -16}, "structure": {"cell": {"a": 13.504, "b": 5.989, "c": 7.402}, "sites": [["Pb", "4c", 0.2425, 0.25, 0.2589], ["Pd", "4a", 0, 0, 0], ["P", "4c", 0.1224, 0.25, 0.715], ["P", "4c", 0.4117, 0.25, 0.823], ["O", "4c", 0.023, 0.25, 0.5956], ["O", "4c", 0.2095, 0.25, 0.5915], ["O", "4c", 0.3387, 0.25, 0.9726], ["O", "8d", 0.0949, 0.5351, 0.2083], ["O", "8d", 0.1192, 0.0375, 0.8341]], "relaxed_in": "r²SCAN", "before_relaxation": {"source": "a calculated one from the Materials Project", "space_group": "Pnma", "cell": {"a": 13.669, "b": 6.134, "c": 7.486}, "sites": [["Pb", "4c", 0.2428, 0.25, 0.2595], ["Pd", "4a", 0, 0, 0], ["P", "4c", 0.1218, 0.25, 0.716], ["P", "4c", 0.4123, 0.25, 0.8223], ["O", "4c", 0.0231, 0.25, 0.5963], ["O", "4c", 0.2084, 0.25, 0.5919], ["O", "4c", 0.3399, 0.25, 0.9722], ["O", "8d", 0.0948, 0.5373, 0.2088], ["O", "8d", 0.1193, 0.04, 0.834]]}}, "notes_on_the_results": {"notes": ["Through its 6 O, Pb shares corners with 4 Pd and 6 P. Through its 4 O, Pd shares corners with 4 Pb and 4 P. Through its 4 O, each P shares corners with 3 Pb, 2 Pd and 1 P (P–O–P 125°).", "The formation energy is relative to fcc Pb, fcc Pd (ferromagnetic in r²SCAN, unlike the real metal; the moments lower that metal by about 10 meV per Pd atom), black P (measured enthalpies usually start from red P or else from white P, which lies higher) and O₂ molecules.", "The relaxed crystal is itself among the listed phases, one from the Materials Project, and the Materials Project or the COD lists a sample in its space group.", "No moments survive from a start with parallel spins.", "The band gap is indirect, from Γ to a point near k = (0, 0, 0.4). The least direct gap lies at a point near k = (0, 0, 0.4). Here k is in the reciprocal axes of the conventional cell.", "In our tests on compounds of Rh, Ir, Pd, Pt or Au with oxygen or a halogen, so narrow a gap in r²SCAN was typically 45 to 65% narrower than HSE06's, which may itself be too wide."]}, "run_times": {"relaxation_and_ground_state": ["The learned potential PET-MAD, first guess at the structure, which DFT may not use (44 atoms): 24 s on 4 vCPUs (AMD EPYC).", "r²SCAN single point, 2 runs (44 atoms): 14 s (18 k-points, spin-polarised) and 20 s (64 k-points) on 16 vCPUs (AMD EPYC).", "r²SCAN single point (44 atoms, 24 k-points): 28 s on 4 vCPUs (AMD EPYC).", "r²SCAN relaxation (44 atoms, 36 k-points, 7 steps): 27 s on 16 vCPUs (AMD EPYC).", "r²SCAN single point with band energies, 2 runs (44 atoms, 48 k-points): 16 s (bands at 12 k-points) and 40 s (bands at 78 k-points) on 16 vCPUs (AMD EPYC).", "r²SCAN+SOC single point with band energies (44 atoms, 24 k-points, bands at 13 k-points): 28 s on 16 vCPUs (AMD EPYC).", "Together these used 42 vCPU-minutes."]}}